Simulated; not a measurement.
{"formula": "Ba2GeTe2S2", "space_group": "P2_1/m", "property": "lattice thermal conductivity", "of": {"temperature_K": 600}, "method": {"name": "the phonons' Boltzmann equation with three-phonon, four-phonon and isotope scattering, and wave-like tunnelling between branches, on forces from r²SCAN+rVV10", "program": "The DFT code, phono3py 4.13 and FourPhonon 1.3, with our own scripts for the force constants", "known_error": "In our test of r²SCAN near 300 K on 7 crystals with such strongly damped phonons, it was typically a factor of 1.4 from the measured value, and mostly too low."}, "notes": ["Te and S are ordered here on sites with like surroundings, over which a real sample may mix them at random. The conductivity is the ordered model's. Scattering by disorder is left out, so the disordered alloy's may be several times lower, above all where it mixes unlike masses.", "The conductivity is a mean over directions, for the perfect lattice as it is at 0 K, whether or not that survives to this temperature.", "The force constants were fitted to the forces in 100 randomly displaced supercells, with Born charges found by perturbation theory with r²SCAN.", "The strongest bonds set the cubic forces' share, which says little of a loosely held atom.", "The carriers' medians are weighted by the heat that each mode carries, and that of the free path needn't be the product of the other two. These medians follow whichever modes still carry the heat, so more scattering can raise them.", "Branches are counted from the lowest at each wavevector.", "The phonons' mesh has 567 wavevectors, and a listed mode's share of the heat is that of all its equivalent wavevectors together. The modes nearest Γ also stand for the longer waves that the mesh misses, so their shares, and those of the lowest frequencies, depend on the mesh. The four-phonon rates are sampled at random, so the lifetime and share of a mode that is scattered mostly that way can be far off.", "Tunnelling between branches is in the conductivity, and is left out of the shares of the heat and of the medians.", "An element's sites are numbered in the order in which the structure lists them.", "Wavevectors q are in the reciprocal axes of the conventional cell.", "The values leave out spin–orbit coupling.", "The remaining notes are on the crystal's structure and ground state.", "Without spin–orbit coupling, a narrow gap in r²SCAN+rVV10 of a compound of Sb, Te, Hg or Tl can be too wide as well as too narrow.", "With spin–orbit coupling a gap in r²SCAN+rVV10 is usually too narrow, so it needn't be nearer the real one than the gap without."], "caution": "Some of these results are doubtful; see the notes after them.", "values": {"conductivity_W_per_m_K": 0.64, "conductivity_by_axis_W_per_m_K": {"a": 0.56, "b": 0.74, "c": 0.61}, "principal_conductivities_W_per_m_K": [0.56, 0.63, 0.74], "isotopically_pure_conductivity_W_per_m_K": 0.65, "conductivity_in_100_nm_grains_W_per_m_K": 0.55, "conductivity_by_axis_within_one_100_nm_grain_W_per_m_K": {"a": 0.47, "b": 0.66, "c": 0.51}, "frequency_below_which_heat_is_carried_in_100_nm_grains_cm-1": {"50%": 32, "90%": 79}, "percent_of_heat_by_the_lowest_three_branches_in_100_nm_grains": 71, "lattice_thermal_diffusivity_mm2_per_s": 0.5, "isochoric_heat_capacity_MJ_per_m3_K": 1.28, "heat_carriers": {"median_free_path_nm": 10, "median_speed_km_per_s": 1.7, "median_lifetime_ps": 5.4, "percent_of_heat_capacity_that_carries_half_the_heat": 0.93}, "frequency_below_which_heat_is_carried_cm-1": {"50%": 27, "90%": 69}, "percent_of_heat_by_frequency_cm-1": {"0 to 10": 7, "10 to 20": 25, "20 to 30": 23, "30 to 40": 17, "40 to 50": 10, "50 to 60": 5, "60 to 70": 3, "70 to 80": 2, "80 to 90": 2, "90 to 100": 1, "over 100": 5}, "percent_of_heat_by_branch": {"1": 34, "2": 20, "3": 22, "4": 5, "5": 2, "6": 2, "7 to 42": 15}, "modes_that_carry_the_most_heat": [{"branch": 1, "at": "q = (1/9, 0, −1/7)", "equivalent_wavevectors": 2, "frequency_cm-1": 9, "speed_km_per_s": 2.1, "lifetime_ps": 61, "percent_of_heat": 3.0}, {"branch": 3, "at": "q = (1/9, 0, 0)", "equivalent_wavevectors": 2, "frequency_cm-1": 15, "speed_km_per_s": 2.8, "lifetime_ps": 33, "percent_of_heat": 2.9}, {"branch": 1, "at": "q = (0, 0, 1/7)", "equivalent_wavevectors": 2, "frequency_cm-1": 11, "speed_km_per_s": 2.9, "lifetime_ps": 21, "percent_of_heat": 2.0}, {"branch": 3, "at": "q = (1/9, 1/9, 0)", "equivalent_wavevectors": 4, "frequency_cm-1": 23, "speed_km_per_s": 3.0, "lifetime_ps": 11, "percent_of_heat": 2.0}, {"branch": 1, "at": "q = (0, 1/9, 0)", "equivalent_wavevectors": 2, "frequency_cm-1": 8, "speed_km_per_s": 1.6, "lifetime_ps": 65, "percent_of_heat": 2.0}, {"branch": 1, "at": "q = (1/9, 0, 0)", "equivalent_wavevectors": 2, "frequency_cm-1": 8, "speed_km_per_s": 1.5, "lifetime_ps": 72, "percent_of_heat": 1.8}, {"branch": 1, "at": "q = (1/9, 1/9, −1/7)", "equivalent_wavevectors": 4, "frequency_cm-1": 13, "speed_km_per_s": 1.7, "lifetime_ps": 28, "percent_of_heat": 1.6}, {"branch": 2, "at": "q = (0, 1/9, 0)", "equivalent_wavevectors": 2, "frequency_cm-1": 11, "speed_km_per_s": 2.0, "lifetime_ps": 34, "percent_of_heat": 1.6}], "heat_capacity_weighted_anharmonic_linewidth_percent_of_frequency": 5.5, "cubic_forces_at_classical_thermal_displacements_percent_of_harmonic": 28, "four_phonon_percent_of_heat_carrying_phonons_scattering": 17, "tunnelling_percent_of_conductivity": 19}, "structure": {"cell": {"a": 7.319, "b": 7.034, "c": 9.111, "beta": 108.2}, "sites": [["Ba", "2e", 0.2117, 0.25, 0.0529], ["Ba", "2e", 0.2097, 0.25, 0.5521], ["Ge", "2e", 0.7841, 0.25, 0.1963], ["Te", "2e", 0.6121, 0.25, 0.4032], ["Te", "2e", 0.6139, 0.25, 0.9036], ["S", "4f", 0.0144, 0.504, 0.7519]], "relaxed_in": "r²SCAN+rVV10", "starting_structure": "a calculated one from the Open Quantum Materials Database"}, "ground_state": {"method": "r²SCAN+rVV10", "program": "dft", "energy_above_hull_meV_per_atom": 0, "magnetic_order": "none"}, "notes_on_the_results": {"notes": ["The direction of the lowest principal value lies 10° from a.", "The conductivity would be 20% higher without four-phonon scattering, and unchanged in the relaxation-time approximation.", "Our own correction for the longest sound waves, which phono3py's mesh samples poorly, gives 11% of the conductivity.", "The grains' walls are taken to scatter every phonon. The conductivity in grains includes 0.12 W/(m K) of tunnelling, which was calculated again with the walls' scattering added to the modes' widths. The values by axis within one grain include tunnelling.", "Tunnelling isn't calculated again for the mean values without four-phonon scattering and with one isotope of each element, but is held at 0.12 W/(m K).", "By the fitted force constants, the lowest optical mode at Γ is 41 cm⁻¹, with 47% of its kinetic energy on Te (31% on Te1 and 16% on Te2) and 42% on Ba (25% on Ba2 and 17% on Ba1); and the lowest mode of the waves that double the cell, at q = (1/2, 0, 1/2), is 21 cm⁻¹, with 43% of its kinetic energy on Te (23% on Te2 and 20% on Te1), 37% on Ba (21% on Ba2 and 16% on Ba1) and 12% on Ge. Under 40 cm⁻¹ the fit can be off by tens of cm⁻¹, and can hide a weak instability. A mode can be low because its atoms are heavy, so these shares needn't show which atom is held most loosely.", "At 600 K its phonons are strongly damped. Heat then also shifts their frequencies, which is left out, and can change the value by a third or more.", "A separate calculation of its harmonic spectrum, by frozen waves, found no imaginary mode at its own wavevectors."]}, "run_times": {"this_property": ["Drawing of randomly displaced supercells: 2 s on 4 vCPUs (AMD EPYC).", "r²SCAN+rVV10 single point, 104 runs: from 9 s (42 atoms, 4 k-points) to 40 s (70 atoms, 12 k-points) on 16 vCPUs (AMD EPYC), summing to 31 min.", "r²SCAN DFPT permittivity and Born charges with their ground state (14 atoms, 60 k-points, further k-points of its own for the field's response): 81 s on 16 vCPUs (AMD EPYC).", "phono3py and FourPhonon, phonon Boltzmann transport with three-phonon scattering and randomly sampled four-phonon processes, after a fit of force constants to given forces (14 atoms, 567 three-phonon q-points): 4.6 min on 16 vCPUs (Intel Xeon).", "Together these used 9.9 vCPU-hours."]}}